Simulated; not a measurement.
{"formula": "Ag2ZnSiS4", "space_group": "Pc", "property": "point defect", "of": {"defect": "Ag on Zn's site"}, "method": {"name": "DD-RSH-CAM supercell at one k-point, with the atoms held where r²SCAN left them after a search in PBEsol, and corrected for its size", "program": "VASP 6.6.1, with our DFT code for the band gap and the permittivities, and pydefect 0.10.1 for the correction", "known_error": "This sort of defect wasn't checked systematically, but donors' levels deeper than 0.1 eV were 0.4 eV from measured ones on average, and anion vacancies' 0.2 eV."}, "notes": ["Charges from +3 to −3 were calculated, in a supercell of 64 atoms whose images lie 12.1 Å apart. There, at one mean-value k-point, away from Γ, VASP relaxed 22 defect structures with PBEsol, and then, with r²SCAN, the best at each charge that the defect held. A relaxation stops, often at its first step in the second functional, once it is predicted to gain under 4 meV more in the first or 8 meV in the second, and that gain is counted. One that runs out of steps may have up to 50 meV left. The size correction (after Kumagai and Oba) uses a static permittivity of 8.5 to 8.7 by axis.", "VASP then ran DD-RSH-CAM on four of the defect's structures and on the perfect cell, with the atoms held. Those are the states that were stable in r²SCAN or might become so, and the hybrid hasn't tested any other charge. The valence-band top is the perfect cell's highest level, moved by r²SCAN's step from its k-point to the true top, and the gap of 3.5 eV is DD-RSH-CAM's by our DFT code. DD-RSH-CAM's share of exact exchange falls from 100% at short range to 17% at long range, which is the inverse of the crystal's electronic permittivity, and is half way between at 0.4 Å.", "Where Ag has a partly filled d or f shell, its levels are less sure, since its structures and spins are r²SCAN's, and a hybrid too can misplace such a shell.", "Only the nearest neighbours are listed, so longer bonds may be left out.", "The remaining notes are on the crystal's structure and ground state.", "r²SCAN puts Cu's and Ag's filled d levels too high, so such a compound's gap is typically 0.6 to 1.1 eV too narrow, and can close."], "caution": "Some of these results are doubtful; see the notes after them.", "structure": {"cell": {"a": 6.427, "b": 6.553, "c": 10.163, "beta": 128.8}, "sites": [["Ag", "2a", 0, 0.1536, 0], ["Ag", "2a", 0.234, 0.3205, 0.7475], ["Zn", "2a", 0.7418, 0.3142, 0.242], ["Si", "2a", 0.4979, 0.184, 0.4951], ["S", "2a", 0.1529, 0.1994, 0.4816], ["S", "2a", 0.4096, 0.3156, 0.2733], ["S", "2a", 0.6124, 0.1265, 0.0075], ["S", "2a", 0.8166, 0.3406, 0.7188]], "relaxed_in": "r²SCAN", "starting_structure": "a calculated one from the Materials Project"}, "values": {"host_band_gap_eV": 3.54, "stable_charges": [1, 0, -1], "further_charges_may_be_stable": true, "transition_levels": [{"charges": "+1/0", "above_valence_band_eV": 0.33, "below_conduction_band_eV": 3.21}, {"charges": "0/-1", "above_valence_band_eV": 0.79, "below_conduction_band_eV": 2.75}]}, "ground_state": {"method": "r²SCAN", "program": "our DFT code", "energy_above_hull_meV_per_atom": 0, "magnetic_order": "none"}, "notes_on_the_results": {"notes": ["As the Fermi level rises through the gap, the defect's charge goes from +1 to 0, then −1. (+1/0) lies 0.33 eV above the valence-band top and 3.21 eV below the conduction-band bottom. (0/−1) lies 0.79 eV above the valence-band top and 2.75 eV below the conduction-band bottom.", "Counting from the valence-band top, the study from r²SCAN's energies, in HSE06's gap of 3.0 eV, has (0/−1) at 0.72 eV. That puts (0/−1) 2.23 eV below HSE06's conduction-band bottom. That study's energy at a charge of 0 isn't plain r²SCAN's, whose self-interaction tends to spread a carrier. The trapped hole's energy is taken from its orbital, as calculated in the same structure without that carrier.", "At a charge of −1, it has 4 S at 2.49 to 2.53 Å, where Zn had 4 S at 2.32 to 2.36 Å. At a charge of 0, with one unpaired electron and 54% of the atoms' spin on two S and one Ag, it has 4 S at 2.43 to 2.54 Å, where Zn had 4 S at 2.32 to 2.36 Å. At a charge of +1, it has 3 S at 2.38 to 2.72 Å, where Zn had 4 S at 2.32 to 2.36 Å, and lies 1.4 Å off the site, and 2 S atoms have moved 0.8 to 0.9 Å off their sites.", "With self-interaction taken out, the study in r²SCAN traps a hole 0.72 eV from the valence-band top, at a charge of 0. Methods can differ by half an eV or more on such a carrier, even on one structure.", "No starting structure put a second hole into the first one's distortion, so a state with two may lie lower than any here, which would deepen its level or add one."]}, "run_times": {"this_property": ["Our DFT code, r²SCAN DFPT permittivity and Born charges with their ground state (16 atoms, 48 k-points, further k-points of its own for the field's response): 57 s on 16 vCPUs (AMD EPYC).", "Our DFT code, RPA@r²SCAN dielectric matrix at one q-point with its ground state (16 atoms, 2 k-points, 1,391 empty bands, 150 eV screening cutoff): 29 s on 16 vCPUs (AMD EPYC).", "Our DFT code, DD-RSH-CAM single point (16 atoms, 36 k-points): 2.4 min on 16 vCPUs (AMD EPYC).", "Our DFT code, DD-RSH-CAM's screened stand-in single point with band energies (16 atoms, 36 k-points, bands at 1 k-point): 2.5 min on 16 vCPUs (AMD EPYC).", "Our DFT code, r²SCAN single point (16 atoms, 36 k-points): 14 s on 4 vCPUs (AMD EPYC).", "Our DFT code, HSE06 single point with band energies (16 atoms, 36 k-points, bands at 1 k-point): 2.1 min on 16 vCPUs (AMD EPYC).", "Our DFT code, r²SCAN single point with band energies (16 atoms, 60 k-points, bands at 4 k-points): 22 s on 4 vCPUs (AMD EPYC).", "Our DFT code, r²SCAN DFPT Γ-point phonons, permittivity and Born charges with their ground state (16 atoms, 48 k-points, further k-points of its own for the field's response): 1.8 min on 16 vCPUs (AMD EPYC).", "pydefect, finite-size charge corrections, 32 runs: 2 to 3 s each on 4 vCPUs (AMD EPYC), summing to 71 s.", "Its runs, timed or not, include those on the perfect crystal, and the semilocal search for the defect's structures."]}}